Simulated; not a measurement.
{"formula": "MnAlSi", "space_group": "I4mm", "property": "quasiparticle band gap", "method": {"name": "G₀W₀ from r²SCAN with the DFT code's correction for the incomplete basis, without phonons or spin–orbit coupling", "program": "The DFT code, with the basis correction from", "known_error": "In our tests on 9 compounds of Fe, Co or Ni, G₀W₀ from r²SCAN with the basis correction and the self-energy's diagonal alone missed 9 measured band gaps by 0.3 eV on average (by 35% in the median) and by 0.4 at worst, and was too wide in 8 and too narrow in 1. Spin–orbit coupling was included in 7 of those tests. No compound of Mn was in those tests."}, "notes": ["If the gap lies between d levels of Mn, it is among the least sure in GW, and can change by over 0.5 eV with the functional that GW starts from.", "Coordinates of k are in the reciprocal axes of the conventional cell."], "structure": {"cell": {"a": 2.998, "c": 7.925}, "sites": [["Mn", "2a", 0, 0, 0], ["Al", "2a", 0, 0, 0.3272], ["Si", "2a", 0, 0, 0.6419]], "relaxed_in": "r²SCAN", "starting_structure": "a calculated one from the Alexandria database"}, "values": {"band_gap_eV": 0.82, "gap_type": "indirect", "valence_top_at": "zone-boundary point k = (0, 0, 1)", "conduction_bottom_at": "near k = (0.25, 0.02, 1)", "least_direct_gap_eV": 1.07, "least_direct_gap_at": "near k = (0.26, 0, 1)", "numerical_error_eV": 0.25, "quasiparticle_weight_at_valence_top": 0.69, "quasiparticle_weight_at_conduction_bottom": 0.7, "gap_between_the_same_states_in_r²SCAN_eV": 0.87, "gap_between_the_same_states_with_bare_exchange_eV": 8.6}, "ground_state": {"method": "r²SCAN", "program": "dft", "energy_above_hull_meV_per_atom": 30, "band_gap_eV": 0.87, "magnetic_order": "none"}, "notes_on_the_results": {"notes": ["On 432 k-points, with the screening and the empty bands cut off at 100 eV, G₀W₀'s gap is an unconverged 0.68 eV between the final edge states. Extrapolating the mesh, from 216 and 432 points, changes that by −0.01 eV. The DFT code's own correction for the incomplete basis, taken from two further runs on that finer mesh, one without it and one with it and with the program's own choice of bands and screening cutoff, changes it by +0.14 eV. An edge lies between the mesh's points, where the correction is interpolated. The numerical error is about ±0.25 eV, mostly from the basis. The basis's share of that error isn't measured for this crystal, but is taken as 40% of the correction, and at least 0.25 eV.", "The compact d levels of Mn converge very slowly with the basis in GW, so where they form a band edge, the gap rests on the DFT code's correction for that basis, and may be off by a few tenths of an eV. Its accuracy isn't established for Mn, where the error may be larger.", "As is usual, this G₀W₀ takes only the self-energy's diagonal, and linearises the quasiparticle equation. The weights Z are from the runs without the basis correction.", "The DFT code gives the quasiparticle levels and their correction for the basis, and our own scripts extrapolate them in k-points and interpolate them onto a denser mesh of k-points.", "The remaining notes are on the crystal's structure and ground state.", "The crystal lies 30 meV per atom above another structure of this formula, one from our own calculations in space group P4/nmm."]}, "run_times": {"this_property": ["G₀W₀@r²SCAN quasiparticle energies with their ground state, 2 runs (3 atoms, 92 bands, 100 eV screening cutoff): 11 s (6×6×6 k-mesh) and 19 s (432 k-points) on 4 vCPUs (AMD EPYC).", "r²SCAN single point with band energies (3 atoms, 800 k-points, bands at 56 k-points): 6 s on 4 vCPUs (AMD EPYC).", "G₀W₀@r²SCAN quasiparticle energies without the basis correction, with their ground state (3 atoms, 432 k-points, 92 bands, 100 eV screening cutoff): 30 s on 4 vCPUs (Intel Xeon).", "G₀W₀@r²SCAN quasiparticle energies with the basis correction, with their ground state (3 atoms, 432 k-points, 70 bands, 100 eV screening cutoff): 35 s on 4 vCPUs (Intel Xeon).", "Together these used 6.7 vCPU-minutes."]}}